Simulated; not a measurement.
{"formula": "CuGaO2", "space_group": "P6_3/mmc", "property": "Seebeck coefficient against doping and temperature", "of": {"carriers": "electrons"}, "method": {"name": "Boltzmann equation at a constant relaxation time, on r²SCAN's bands with spin–orbit coupling", "program": "The DFT code and BoltzTraP2 26.3.1", "known_error": "In our only tests with gaps over 1 eV in r²SCAN, on three oxides and TiCoSb, whose gaps reach 2.2 eV, it fell short of all 14 measured coefficients, typically by a third. Our checks add no k-points between the lines that a note describes, so a value can occasionally be off by several times what they show, above all where many bands cross near an edge, as in a supercell."}, "notes": ["Each mass is that of one parabolic band with as many electrons and the same conductivity or Seebeck coefficient. Those are of the electrons alone, and count the undoped crystal's own among them.", "The values without an axis are for grains of all orientations side by side.", "While one sign of carrier conducts, the coefficient depends on how the relaxation time changes with energy, and not on its length. The second set of values has scattering in proportion to the density of states, which in doped crystals missed measurements by more, nearly always falling short, and sometimes had the wrong sign.", "The highest power factor is sought among the dopings of 10¹⁷ to 10²¹ per cm³ that give the coefficient the carriers' own sign, and leave the Fermi level within 0.5 eV of the gap.", "Doping only moves the Fermi level in the static crystal's bands, which is crude at 10²¹ per cm³. Phonon drag and polarons are left out, and whether the crystal can be so doped or so heated isn't calculated.", "The remaining notes are on the crystal's structure and ground state.", "r²SCAN puts Cu's and Ag's filled d levels too high, so such a compound's gap is typically 0.8 to 1.5 eV too narrow, and can close."], "values": {"net_doping_per_cm3": [1e+18, 1e+19, 1e+20, 1e+21], "seebeck_coefficient_microvolt_per_K": {"300 K": [-404, -214, -69, null], "600 K": [-495, -300, -126, null], "900 K": [-544, -352, -168, null]}, "seebeck_coefficient_with_scattering_by_density_of_states_microvolt_per_K": {"300 K": [-359, -173, null, null], "600 K": [-447, -253, -88, null], "900 K": [-498, -303, -124, null]}, "seebeck_coefficient_by_axis_microvolt_per_K": {"a": {"300 K": [-404, -213, -68, null], "600 K": [-494, -298, -124, null], "900 K": [-539, -350, -166, null]}, "c": {"300 K": [-406, null, null, null], "600 K": [-497, -302, -128, null], "900 K": [-550, -355, -172, null]}}, "conductivity_over_relaxation_time_1e18_per_ohm_m_s": {"300 K": [0.056, 0.56, 5.4, null], "600 K": [0.055, 0.54, 5.3, null], "900 K": [0.054, 0.53, 5.2, null]}, "conductivity_over_relaxation_time_by_axis_1e18_per_ohm_m_s": {"a": {"300 K": [0.049, 0.49, 4.6, null], "600 K": [0.047, 0.47, 4.5, null], "900 K": [0.046, 0.45, 4.4, null]}, "c": {"300 K": [0.07, null, 6.8, null], "600 K": [0.069, 0.69, 6.8, null], "900 K": [0.069, 0.68, 6.7, null]}}, "undoped_seebeck_coefficient_microvolt_per_K": {"900 K": -418}, "undoped_seebeck_coefficient_with_scattering_by_density_of_states_microvolt_per_K": {"900 K": -681}, "undoped_seebeck_coefficient_by_axis_microvolt_per_K": {"a": {"900 K": -282}, "c": {"900 K": -647}}, "undoped_conductivity_over_relaxation_time_1e18_per_ohm_m_s": {"900 K": 0.0071}, "undoped_conductivity_over_relaxation_time_by_axis_1e18_per_ohm_m_s": {"a": {"900 K": 0.0067}, "c": {"900 K": 0.0079}}, "undoped_carriers_of_each_sign_per_cm3": {"900 K": 1.1e+17}, "fermi_level_above_the_conduction_band_bottom_eV": {"300 K": [-0.05, 0.01, 0.15, null], "600 K": [-0.17, -0.04, 0.13, null], "900 K": [-0.3, -0.12, 0.11, null]}, "conductivity_mass_in_electron_masses": {"300 K": [0.5, 0.51, 0.52, null], "600 K": [0.52, 0.52, 0.53, null], "900 K": [0.53, 0.53, 0.55, null]}, "seebeck_mass_in_electron_masses": {"300 K": [0.5, 0.5, 0.51, null], "600 K": [0.51, 0.51, 0.51, null], "900 K": [0.51, 0.51, 0.52, null]}, "highest_power_factor_over_relaxation_time_1e10_W_per_m_K2_s": {"300 K": 3.0, "600 K": 8.3, "900 K": null}, "doping_at_that_power_factor_per_cm3": {"300 K": 3e+19, "600 K": 9e+19, "900 K": null}, "seebeck_coefficient_at_that_power_factor_microvolt_per_K": {"300 K": -133, "600 K": -133, "900 K": null}, "gap_of_these_bands_eV": 1.31}, "structure": {"cell": {"a": 2.966, "c": 11.432}, "sites": [["Cu", "2c", "1/3", "2/3", 0.25], ["Ga", "2a", 0, 0, 0], ["O", "4f", "1/3", "2/3", 0.0882]], "relaxed_in": "r²SCAN", "starting_structure": "a calculated one from the Alexandria database"}, "ground_state": {"method": "r²SCAN", "program": "dft", "energy_above_hull_meV_per_atom": 0, "magnetic_order": "none"}, "notes_on_the_results": {"notes": ["The bands have a gap of 1.31 eV, against a gap of 1.31 eV without spin–orbit coupling.", "Within 0.3 eV of their bottom, the conduction bands have minima at Γ (one valley).", "The sums count the calculated bands' states within 1.2 eV of the band edges, with BoltzTraP2's limit on the Fermi function's argument (fd._FD_XMAX) set to 60. For the second set, our script finds the mean squared velocity at each energy in bins of 0.005 meV, on up to eight randomly shifted k-meshes.", "BoltzTraP2 interpolated the bands from 354 k-points that symmetry leaves distinct, and misses further points near the edges by about 1 meV. The crystal's lattice planes lie up to 11.4 Å apart, so each k-point near a band edge was put on a line of 16 across the zone, at right angles to those planes. As a check, the sums were repeated with lines of half as many, and with a Fourier series that is smoother from one line to the next, each time with other random shifts. That changes the given tables of Seebeck coefficients and conductivities by 5% or less, with a coefficient's size taken as at least 86 μV/K and at most 500. Any that it changes by over 5%, or doesn't give, is null, as is an axis's coefficient wherever its conductivity is. So is any mass or power factor that rests on one, or itself changes by over 10%, or whose best doping isn't settled.", "The undoped values hang on the gap, and the coefficient above all on the assumption that electrons and holes have the same relaxation time. At 300 and 600 K so few carriers cross the gap that they aren't given.", "A Seebeck coefficient is also null where the Fermi level would lie over 0.5 eV beyond the gap, which wasn't calculated."]}, "run_times": {"this_property": ["r²SCAN+SOC single point with band energies, 2 runs (8 atoms, 128 k-points): 9 s (bands at 63 k-points) and 11 s (bands at 145 k-points) on 16 vCPUs (AMD EPYC).", "r²SCAN+SOC single point with band energies (8 atoms, 128 k-points, bands at 192 k-points): 71 s on 4 vCPUs (Intel Xeon).", "BoltzTraP2, band interpolation and Boltzmann transport, 3 runs (8 atoms, 8 bands): from 20 s to 27 s (both of those: 354 irreducible k-points) on 4 vCPUs, summing to 70 s.", "BoltzTraP2, band interpolation and search for valleys (8 atoms, 8 bands, 168 irreducible k-points): 3 s on 4 vCPUs (AMD EPYC).", "Together these used 15 vCPU-minutes."]}}